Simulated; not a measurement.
{"step": "CCHCHCHO* + O* → CCHCHCO* + OH*", "face": "Pt(111)", "about": "Part of a network of reactions for the thermal atomic layer deposition of Pt on itself. The slab was cut from the crystal at rev-vdW-DF2's lattice (a = 3.954 Å), and is 6.8 Å thick, with its lowest 50% of atoms held. In rev-vdW-DF2's tests of this slab with Cl, CO and an adatom, a finer k-mesh than the energies' moved an energy of adsorption by up to 0.02 eV (1.5%), a wider cell (where the site was the same) by 0.03 eV (1.7%), and more held layers by 0.04 eV (2.7%), where the percentages are of those energies' mean size.", "method": "Plane-wave PAW DFT in our DFT code. rev-vdW-DF2 made the structures and vibrations, from starts that learned potentials proposed, and r²SCAN+rVV10, optB88-vdW and RPBE are single points on those structures. optB88-vdW is close kin to rev-vdW-DF2, so their agreement shows little, and RPBE has no dispersion, so it binds large fragments too weakly. A star marks what is adsorbed. Each fragment is alone in its cell on a clean face, where a film that grows is crowded and rough. Energies are electronic, with no zero-point energy unless they say so. The slab is Pt76, with its lowest 38 atoms held, in a cell of 1.29 nm² by 25 Å, with a dipole correction. Its k-mesh is 2×2 shifted for structures and 3×3 shifted for energies, which are extrapolated from a Gaussian smearing of 0.2 eV. Each energy had a search for lower electronic states. rev-vdW-DF2's also tested for a magnet, and the other methods have spin only where it found one. Wavenumbers are with the slab held still, so by the reduced mass the stretch of a bond to one of its atoms is too low, by up to about half where that atom is much the lighter. Reactants and products are each at their lowest found, and apart, from runs that aren't among those timed here. Atoms count as bonded within 1.22 times the sum of their covalent radii plus 0.1 Å, and hollows of different stacking aren't told apart.", "search": "The learned potential PET-MAD began 18 scans and 40 guesses with the bonds half made, and refined the lowest, which it also tried at 24 other places. Another learned potential climbed from 32 copies of the lowest tops. DFT tried 2 of the lowest paths, and a lower one may exist. Moves between sites and conformers are taken to be faster than the step. One calculator jumped between all these structures, which is the likely cause of any warning on its trajectory's energy.", "known_errors": ["Against 15 barriers of small molecules on Ru, Rh, Ir and NiAl, derived from measurements (three are those of functionals that match molecular beams, one of them RPBE), the mean absolute error was 0.41 eV (46% of the mean size) in rev-vdW-DF2, 0.50 (55%) in r²SCAN+rVV10, 0.35 (39%) in optB88-vdW and 0.16 (18%) in RPBE. On average rev-vdW-DF2 put the 7 from the gas 0.56 eV (77%) too low, the 5 splittings on the surface 0.29 eV (31%) too low and the 3 recombinations 0.28 eV (22%) too high. In rev-vdW-DF2, 29 differences between them of over 0.2 eV (0.87 on average) were 58% off, and 86% had the right sign. So rev-vdW-DF2 missed our pass mark (0.2 eV and 25%, with differences under 50% off and 85% right in sign). RPBE met it. Trends between faces are barely tested. No measured case had a halogen, a precursor or a large ligand, or was on Mo or a silicide.", "A random 162 steps were searched again on PET-MAD alone, about three times as hard and from another seed. In rev-vdW-DF2 its top was over 0.1 eV lower (about 14% of a typical barrier) in 24, and that much higher in 11. Only 10 of the lower ones were converged saddles that lead to the products, and those were at most 0.5 eV lower.", "As a test of the program alone, VASP made r²SCAN+rVV10 single points on the same structures for 1099 steps of smaller fragments without spin. Its barriers differed from our DFT code's by a mean 0.004 eV (0.6% of their mean size), and by at most 0.03."], "outcome": "The top is a saddle that was converged on DFT's forces, with a negative curvature along its mode. DFT relaxations from its two sides gave the structures before and after it. Those could stop at 0.05 eV/Å, so either may be a shelf and no true minimum.", "top_above_the_reactants_eV": {"rev-vdW-DF2": 1.12, "r²SCAN+rVV10": 1.39, "optB88-vdW": 1.1, "RPBE": 0.97, "range": "0.42 eV, 37% of their mean size (0.29 eV without RPBE)"}, "reaction_energy_eV": {"rev-vdW-DF2": -0.43, "r²SCAN+rVV10": -0.25, "optB88-vdW": -0.54, "RPBE": -0.88, "range": "0.63 eV, 120% of their mean size (0.29 eV without RPBE)", "signs": "agree"}, "rates": {"about": "By transition-state theory, at kT/h over the highest in free energy of the top and the two sides, with no tunnelling, diffusion or count of equivalent paths. Where two fragments meet, a constant is per site, and is to be multiplied by both coverages. The adsorbate's atoms vibrate harmonically on a rigid slab, with imaginary modes and those under 50 cm⁻¹ raised to that, which understates the entropy of what is loosely bound.", "°C": [200, 300, 400], "forward": {"rev-vdW-DF2_zero_point_change_to_the_top_eV": -0.09, "rev-vdW-DF2_prefactor_over_the_top_at_300_°C_per_s": "4.9e+12", "log10_rate_constant_per_s": {"rev-vdW-DF2": [1.6, 3.6, 4.9], "r²SCAN+rVV10": [-1.2, 1.3, 3.0], "optB88-vdW": [1.9, 3.8, 5.2], "RPBE": [3.2, 4.9, 6.1], "range": [4.4, 3.6, 3.1], "range_without_RPBE": [3.1, 2.5, 2.2]}}, "backward": {"rev-vdW-DF2_zero_point_change_to_the_top_eV": -0.09, "rev-vdW-DF2_prefactor_over_the_top_at_300_°C_per_s": "5.5e+11", "log10_rate_constant_per_s": {"rev-vdW-DF2": [-3.8, -1.1, 0.7], "r²SCAN+rVV10": [-4.7, -1.8, 0.2], "optB88-vdW": [-4.7, -1.8, 0.2], "RPBE": [-7.0, -3.7, -1.5], "range": [3.2, 2.6, 2.2], "range_without_RPBE": [0.9, 0.7, 0.5]}}}, "in_rev-vdW-DF2": {"apart": {"CCHCHCHO*": "C to 3 Pt; C to 1 Pt (×2); O to 1 Pt", "O*": "O to 3 Pt", "CCHCHCO*": "C to 3 Pt; C to 1 Pt", "OH*": "O to 2 Pt"}, "along_the_path": {"before": {"eV_against_the_top_on_the_structures_mesh": -0.2, "parting_C6–H7_Å": 1.12, "forming_H7–O9_Å": 2.38, "bonded": "C to 3 Pt; C to 1 Pt; O to 1 Pt; O to 3 Pt"}, "top": {"eV_against_the_top_on_the_structures_mesh": 0.0, "parting_C6–H7_Å": 1.19, "forming_H7–O9_Å": 1.56, "bonded": "C to 3 Pt; C to 1 Pt; O to 1 Pt; O to 2 Pt"}, "after": {"eV_against_the_top_on_the_structures_mesh": -1.32, "parting_C6–H7_Å": 2.28, "forming_H7–O9_Å": 0.98, "bonded": "C to 3 Pt; C to 1 Pt; O to 1 Pt; O to 2 Pt"}}, "at_the_top": {"bonds_to_the_slab_Å": {"C1–Pt(s)": [1.98, 2.0, 2.05], "C6–Pt(s)": [2.16], "O8–Pt(s)": [2.1], "O9–Pt(s)": [2.01, 2.01]}, "own_bonds_Å": {"C1–C2": 1.44, "C2–H3": 1.09, "C2–C4": 1.36, "C4–H5": 1.09, "C4–C6": 1.47, "C6–H7": 1.19, "C6–O8": 1.31}, "bader_charge_e": -0.94, "bader_charges_e": {"C1": -0.22, "C2": 0.01, "H3": 0.08, "C4": -0.0, "H5": 0.08, "C6": 0.53, "H7": 0.25, "O8": -0.95, "O9": -0.72}, "work_function_eV": {"clean": 5.95, "with_it": 5.43}, "d_band_centre_of_the_bonded_atoms_when_clean_eV": -2.18, "largest_move_of_a_slab_atom_Å": 0.2, "wavenumbers_cm-1": "232i 123 151 210 274 318 351 384 436 443 487 539 579 678 723 879 913 1018 1082 1123 1217 1281 1343 1468 1639 3076 3093", "structure_Å": "C1 0.00 0.00 1.23; C2 -0.30 -0.05 2.64; H3 0.04 0.76 3.30; C4 -1.09 -1.08 3.06; H5 -1.52 -1.15 4.06; C6 -1.32 -2.15 2.09; H7 -0.33 -2.79 1.94; O8 -2.45 -2.83 2.09; O9 0.83 -3.72 1.47; Pt(s) -0.80 -1.51 0.09; Pt(s) -1.00 1.31 0.09; Pt(s) 1.66 0.08 0.15; Pt(s) -2.92 -3.31 0.09; Pt(s) -0.27 -4.56 0.01; Pt(s) 1.97 -2.79 0.09"}}, "run_times": ["a search for a fragment's poses with the learned potential PET-MAD (84 atoms): 684 s on 16 vCPUs (Intel Xeon).", "a search for a step's saddles with the learned potential PET-MAD (85 atoms): 1,942 s on 16 vCPUs (Intel Xeon).", "rev-vdW-DF2 search for a saddle and its ends in our DFT code, with the learned potential PET-MAD choosing the steps (85 atoms): 3,411 s on 16 vCPUs (AMD EPYC).", "rev-vdW-DF2 relaxation of a slab in our DFT code (76 atoms): 85 s on 16 vCPUs (Intel Xeon).", "rev-vdW-DF2 single point on a slab in our DFT code, with a search for lower electronic states, 3 runs (76 to 85 atoms): 26 to 1,547 s each on 16 vCPUs (AMD EPYC, Intel Xeon).", "r²SCAN+rVV10 single point on a slab in our DFT code, with a search for lower electronic states, 2 runs (76 to 85 atoms): 201 to 342 s each on 16 vCPUs (AMD EPYC).", "optB88-vdW single point on a slab in our DFT code, with a search for lower electronic states, 2 runs (76 to 85 atoms): 106 to 159 s each on 16 vCPUs (AMD EPYC, Intel Xeon).", "RPBE single point on a slab in our DFT code, with a search for lower electronic states, 2 runs (76 to 85 atoms): 71 to 88 s each on 16 vCPUs (AMD EPYC, Intel Xeon).", "searches for saddles and their ends with a learned potential, and not DFT (85 atoms): 23 s on one shared H100.", "rev-vdW-DF2 force constants of an adsorbate by finite differences in our DFT code, 2 runs (85 atoms): 891 to 988 s each on 16 vCPUs (Intel Xeon)."]}